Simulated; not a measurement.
{"formula": "CaRu2AsP", "space_group": "I4mm", "property": "Bader charges", "method": {"name": "r²SCAN, with Bader's analysis of the density", "program": "our DFT code", "known_error": "In our tests on over 100 crystals, our DFT code's and VASP's mean charges of an element differed by 0.01 e in the median, and by about 0.3 e at most, in perchlorates, where our DFT code's match a calculation with all the electrons."}, "notes": ["A Bader charge is not an oxidation state: in a salt it's usually smaller, and in an alloy it also counts how the atoms share the space.", "Our own script averages the atoms' charges, and gives any maximum of the density on a bond between two like atoms of a non-metal or metalloid to those atoms.", "Electrons between the atoms, as in an electride, count as an atom's unless the density has a maximum there."], "structure": {"cell": {"a": 4.104, "c": 10.171}, "sites": [["Ca", "2a", 0, 0, 0], ["Ru", "4b", 0, 0.5, 0.243], ["As", "2a", 0, 0, 0.3704], ["P", "2a", 0, 0, 0.6396]], "relaxed_in": "r²SCAN", "starting_structure": "a calculated one from the Open Quantum Materials Database"}, "values": {"mean_charges_e": {"Ca": 1.43, "Ru": -0.28, "As": -0.4, "P": -0.46}, "mean_basin_volumes_Å3": {"Ca": 13.2, "Ru": 17.8, "As": 19.6, "P": 17.3}}, "ground_state": {"method": "r²SCAN", "program": "our DFT code", "energy_above_hull_meV_per_atom": 0, "magnetic_order": "none"}, "run_times": {"this_property": ["Our DFT code, r²SCAN single point with Bader charges (5 atoms, 1,125 k-points): 16 s on 4 vCPUs (AMD EPYC)."]}}